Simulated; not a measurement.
{"formula": "KPO3", "space_group": "P2_1/c", "property": "refractive index and optical absorption", "method": {"name": "r²SCAN by independent particles, moved to HSE06's gap, without excitons, local fields, phonons or spin–orbit coupling", "program": "dft", "known_error": "In our tests on 54 crystals with direct gaps over 1.2 eV, it missed the refractive index measured below the gap by 3% on average, while Abbe numbers were about a quarter too high, and absorption near the edge was often only half the measured."}, "notes": ["The onsets share the error of HSE06's gap. In our tests on 19 crystals other than halides to which it gave over 6 eV, HSE06 missed the measured gap, mostly an edge of absorption, by 0.65 eV on average, and was usually too narrow.", "The remaining notes are on the crystal's structure and ground state.", "The gap in r²SCAN is typically 20 to 30% too narrow, by our tests."], "values": {"refractive_index_at_long_wavelengths": 1.51, "electronic_permittivity": 2.28, "refractive_index_at_589_nm": 1.52, "refractive_index_at_589_nm_by_polarisation": {"along b": 1.51, "at 47° from a": 1.51, "at 22° from c": 1.53}, "birefringence_at_long_wavelengths": 0.022, "birefringence_at_589_nm": 0.023, "abbe_number": 82, "onset_of_direct_absorption_at_1_per_μm_eV": 8.06, "onset_above_band_gap_eV": 1.02, "onset_of_direct_absorption_at_10_per_μm_eV": 9.06, "direct_absorption_at_589_nm_per_μm": 0, "efficiency_of_an_ideal_solar_cell_0.5_μm_thick_by_direct_absorption_percent": 0.0}, "measured": ["Measured on KPO3 (amorphous): refractive index 1.474 (at 546.1 nm).", "Measured on KPO3 (phase not stated): refractive index 1.465 (at 589 nm, in the basal plane)."], "structure": {"cell": {"a": 7.371, "b": 11.976, "c": 11.913, "beta": 114.96}, "sites": [["K", "4e", 0.0746, 0.1425, 0.4198], ["K", "4e", 0.2282, 0.082, 0.8784], ["K", "4e", 0.3056, 0.744, 0.9002], ["P", "4e", 0.2495, 0.171, 0.1769], ["P", "4e", 0.2825, 0.5715, 0.6541], ["P", "4e", 0.3914, 0.5549, 0.1638], ["O", "4e", 0.1037, 0.2379, 0.2045], ["O", "4e", 0.1526, 0.6617, 0.6644], ["O", "4e", 0.1614, 0.045, 0.1437], ["O", "4e", 0.2727, 0.5484, 0.0278], ["O", "4e", 0.2846, 0.5737, 0.2439], ["O", "4e", 0.3175, 0.2096, 0.0824], ["O", "4e", 0.36, 0.5768, 0.5576], ["O", "4e", 0.439, 0.1505, 0.3094], ["O", "4e", 0.4678, 0.5553, 0.79]], "relaxed_in": "r²SCAN", "starting_structure": "a measured one from the Crystallography Open Database"}, "ground_state": {"method": "r²SCAN", "program": "dft", "energy_above_hull_meV_per_atom": 0, "magnetic_order": "none"}, "notes_on_the_results": {"notes": ["Every transition is moved up by 1.12 eV, which makes the least direct gap 7.05 eV, as in HSE06. That is also its band gap, to within 0.02 eV.", "The transition across r²SCAN's least direct gap, at Γ, is forbidden or nearly so: its Kane energy 2|p|²/m is under 0.01 eV. The first transition at that point whose mean Kane energy is 1 eV or more lies 1.11 eV higher.", "Direct absorption that is under 1 per μm, but can still matter in a thick piece, begins at the least direct gap of 7.05 eV.", "Some polarisation reaches 1 per μm at 7.63 eV, and at 8.14 eV all of them do, a spread of 0.52 eV. The first polarisation lies at 18° from c and the last at 43° from a, 89° apart.", "Up to 14 eV, the mean ε₂, smoothed by 0.1 eV, has a peak of 2.5 at 11.3 eV."]}, "run_times": {"this_property": ["HSE06 single point with band energies (60 atoms, 6 k-points, bands at 6 k-points): 59 s on 32 vCPUs (Intel Xeon).", "r²SCAN single point with independent-particle optics (60 atoms, 20 k-points, 401 bands, k·p interpolation between the k-points): 82 s on 16 vCPUs (Intel Xeon).", "r²SCAN single point with independent-particle optics (60 atoms, 20 k-points, 1 k-point for the optics, 131 empty bands): 69 s on 16 vCPUs (Intel Xeon).", "Together these used 72 vCPU-minutes."]}}